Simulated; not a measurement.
{"formula": "Cs2UNp2S6", "space_group": "C2/m", "property": "orbital make-up of the electronic states", "method": {"name": "r²SCAN+rVV10, with Löwdin's projections of the states", "program": "our DFT code", "known_error": "In our tests on 61 crystals, our DFT code and VASP agreed within 0.05 eV on a centre and 1 point on a share nine times in ten, but another choice of orbitals often changes a share by 10 to 60% of itself, and typically moves a centre by 0.1 eV, or by 0.3 for an early metal's d and 0.7 for a metal's p."}, "notes": ["Our DFT code projects the states on free atoms' orbitals, made orthogonal by Löwdin's method, and our own script averages over energy, so counts and shares are approximate.", "A shell's centre is the mean energy of the middle 80% of its filled states, over all its element's atoms, and its marks are the means around their 10% and 90% points. Its count includes its share of the bonds, so a formally empty shell has one too.", "Energies are from the valence-band top, and states are counted down to −12 eV, or −17 for Cs 5p, U 6d, Np 6d and S 3p. A shell may have gaps between its marks, so its centre is a mean and needn't be a level. Weight in a distant band can pull a mark far out, and the centre too.", "In reality the 5f states of U and Np are much changed by spin–orbit coupling and by correlation, which are left out, so their figures are only a rough guide.", "The shares of the highest filled and the lowest empty state are means over any states that are degenerate with them. Those within 0.3 eV can differ, since a flatter band nearby can outweigh that state.", "The rest of the states lies in shells that aren't named, such as most elements' outer s, or in no orbital, as between the atoms. Most metals' empty p shells aren't projected on, so their neighbours' counts and shares take in part of that weight.", "The empty d shell of Cs isn't projected on, so the other atoms' shares take in part of that weight.", "The d shells of U and Np are wide enough to take in part of the neighbours' states, so their weight in the filled states can be too high.", "These states are calculated without spin–orbit coupling, which would split Cs 5p.", "The remaining notes are on the crystal's structure and ground state.", "A partly filled 5f shell has several states in r²SCAN, and a calculation can end in one that is up to 0.1 eV per atom above the lowest, with another gap and another ranking of the magnetic orders.", "The ground state's moments on uranium and neptunium are the spins alone, without the orbital moments that spin–orbit coupling brings. The real moments on uranium and neptunium, and their order, may be quite different, or they may vanish.", "r²SCAN puts the filled 5f levels of uranium and neptunium too high and the empty ones too low, so the real gap may be much wider than r²SCAN's.", "r²SCAN+rVV10 can choose the wrong magnetic order, or give one to a crystal that really has none."], "caution": "The crystal's structure or ground state is in some doubt; see the notes after the results.", "values": {"filled_shells": {"Cs 5p": {"electrons_per_atom": 6.0, "centre_eV": -9.48, "lower_mark_eV": -9.9, "upper_mark_eV": -9.2}, "U 6d": {"electrons_per_atom": 2.3, "centre_eV": null, "lower_mark_eV": null, "upper_mark_eV": -2.5}, "U 5f": {"electrons_per_atom": 2.9, "centre_eV": -0.99, "lower_mark_eV": -2.9, "upper_mark_eV": -0.2}, "Np 6d": {"electrons_per_atom": 1.9, "centre_eV": null, "lower_mark_eV": null, "upper_mark_eV": -2.5}, "Np 5f": {"electrons_per_atom": 4.1, "centre_eV": -0.82, "lower_mark_eV": -2.4, "upper_mark_eV": -0.4}, "S 3p": {"electrons_per_atom": 4.6, "centre_eV": -3.21, "lower_mark_eV": -4.3, "upper_mark_eV": -2.4}}, "shares_within_0.3_eV_of_the_valence_band_top_percent": {"Np 5f": 43, "U 5f": 39, "S 3p": 13, "Np 6d": 3, "U 6d": 1, "the rest": 2}, "shares_within_0.3_eV_of_the_conduction_band_bottom_percent": {"U 5f": 63, "Np 6d": 12, "S 3p": 11, "Np 5f": 9, "U 6d": 1, "the rest": 3}, "shares_of_the_highest_filled_state_percent": {"Np 5f": 42, "U 5f": 37, "S 3p": 19, "the rest": 1}, "shares_of_the_lowest_empty_state_percent": {"U 5f": 68, "Np 6d": 16, "S 3p": 7, "Np 5f": 6, "the rest": 4}, "other_spins_edge_below_the_valence_band_top_eV": 2.2, "other_spins_edge_above_the_conduction_band_bottom_eV": 1.03, "top_and_bottom_have_opposite_spins": false}, "structure": {"cell": {"a": 7.111, "b": 12.307, "c": 8.484, "beta": 106.33}, "sites": [["Cs", "4g", 0, 0.1683, 0], ["U", "2c", 0, 0, 0.5], ["Np", "4h", 0, 0.3337, 0.5], ["S", "4i", 0.2635, 0, 0.3209], ["S", "8j", 0.223, 0.1642, 0.6795]], "relaxed_in": "r²SCAN+rVV10", "starting_structure": "a calculated one from the Alexandria database"}, "ground_state": {"method": "r²SCAN+rVV10", "program": "our DFT code", "energy_above_hull_meV_per_atom": 2, "magnetic_order": "ferromagnetic", "kind_of_order_is_decided_in_this_method": false}, "notes_on_the_results": {"notes": ["Part of U 6d lies far down, among the s bands, which pull its lower mark down to −13.0 eV, and can pull its centre too, which comes out at −5.04 eV, so neither is given as a value.", "Part of Np 6d lies far down, among the s bands, which pull its lower mark down to −12.9 eV, and can pull its centre too, which comes out at −4.86 eV, so neither is given as a value.", "The highest energy at which Cs 5p holds most of the states is −9.19 eV, and the next band begins 4.20 eV above that.", "The remaining notes are on the crystal's structure and ground state.", "The magnetic order is undecided, since an order that lay near or below parallel spins in rougher runs has no final run on this structure.", "A distortion to a lower symmetry strains the crystal by up to 0.2% and shifts atoms by up to 0.01 Å, which is averaged out in the structure that is given."]}, "run_times": {"this_property": ["Our DFT code, r²SCAN+rVV10 single point with density of states (22 atoms, 48 k-points, 280-point k-mesh for the density of states, spin-polarised): 22 min on 16 vCPUs (AMD EPYC)."]}}